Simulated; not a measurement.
{"material": "amorphous Zn₀.₉Ge₀.₁O₁.₁ on GaN", "family": "amorphous insulators on GaN and silicon carbide", "design": {"channel": "GaN", "host": "Zn", "guest": "Ge", "share": 0.1, "nitrogen": 0}, "what": "one periodic stack of amorphous Zn₀.₉Ge₀.₁O₁.₁ and GaN(0001), with two interfaces", "formula": "Ga120Zn62Ge7H18N120O85", "method": "Quenched from the melt with the learned potential PET-MAD, and partly relaxed in r²SCAN with the channel's inner planes held. The barriers use this stack's line-up, HSE06 edges for the channel, and dielectric-dependent PBE0 edges for the vibrating glass. The channel is two mirrored halves, whose backs are capped with hydrogen and face each other across a gap.", "check_against_measurements": {"summary": "Barriers for holes were compared with 18 photoemission values from three groups, mostly of simple oxides on GaN. A change of insulator within one group's values was 0.63 eV off, against 1.03 eV for predicting no change, but among the metal oxides alone it was hardly better than predicting no change. Barriers for electrons failed the same check (1.6 eV off, no better than no change), and oxynitrides, the interface's own dipole and the other properties are unchecked.", "properties": {"barrier for holes": {"bar": "missed, with an error in a change of 0.63 eV, where 0.5 was allowed and predicting no change gives 1.03", "least_change_taken_as_resolved": "0.65 eV"}}, "failed": {"barrier for electrons": "an error in a change of 1.63 eV, against a bar of 0.50 and 1.60 for predicting no change"}}, "known_limit": "Against 12 measured cases on GaN and SiC, ten of this method's conduction edges were within about 0.8 eV, as often high as low. MgO's was about 3 eV too low, and that of an oxide of Al and Ti 1.5 eV too high. So a change in the barrier for electrons between insulators was no better than predicting none.", "caveats": ["By our own rule, a cell is partly crystallised if its cations' strongest Bragg peak is over half a perfect crystal's. Glassy ones have 0.15 to 0.4 of it, and some lie between.", "The hybrid's gaps of these glasses can miss those of real films by about 2 eV either way. Silica's is 9.9 eV against a measured 8.9 (Afanas'ev and Stesmans, 2000), and MgO's barriers on GaN are 2.3 eV for holes and 0.1 for electrons, against a measured 1.2 and 2.8 (Supardan and colleagues, 2019)."], "against_photoemission": "This very pair wasn't compared. In the check's ZnO on GaN, the barrier for holes is 0.71 eV below one group's measured value. This design may miss by another amount.", "quench_ps": 13.8, "partly_crystallised": false, "strongest_bragg_peak_of_the_cations": 0.232, "barriers_ev": {"electrons": -0.375, "holes": 0.624}, "r2scan_gap_at_one_k_point_ev": 1.609, "largest_force_left_ev_angstrom": 0.056, "structure_from_learned_potential": {"lattice_angstrom": [[9.567, 5.524, 0.0], [-9.567, 5.524, 0.0], [0.0, 0.0, 50.785]], "sites_fractional": [["Ga", 0.0071, 0.5018, 0.5535], ["Ga", 0.1674, 0.8318, 0.5518], ["Ga", 0.0032, 0.9991, 0.5511], ["Ga", 0.1679, 0.3327, 0.5516], ["Ga", 0.3382, 0.6719, 0.5508], ["Ga", 0.3337, 0.1654, 0.5525], ["Ga", 0.4997, 0.4997, 0.5521], ["Ga", 0.6715, 0.8372, 0.5517], ["Ga", 0.5056, 0.005, 0.5536], ["Ga", 0.6704, 0.3361, 0.552], ["Ga", 0.8345, 0.6641, 0.5512], ["Ga", 0.8378, 0.1672, 0.5536], ["N", 0.1693, 0.6672, 0.5393], ["N", 0.337, 0.0004, 0.5404], ["N", 0.1698, 0.1665, 0.5394], ["N", 0.3352, 0.5018, 0.5395], ["N", 0.5056, 0.8399, 0.5397], ["N", 0.5009, 0.3332, 0.5402], ["N", 0.6671, 0.6664, 0.5399], ["N", 0.8378, 0.0025, 0.5396], ["N", 0.6709, 0.1688, 0.5405], ["N", 0.8385, 0.4995, 0.5397], ["N", 0.0008, 0.8314, 0.5391], ["N", 0.0014, 0.3336, 0.5401], ["Ga", 0.1664, 0.6663, 0.5012], ["Ga", 0.3342, 0.0001, 0.5017], ["Ga", 0.1673, 0.1668, 0.5011], ["Ga", 0.3336, 0.5001, 0.5012], ["Ga", 0.5009, 0.8348, 0.5013], ["Ga", 0.5, 0.3332, 0.5015], ["Ga", 0.6666, 0.6666, 0.5013], ["Ga", 0.8339, 0.0008, 0.5013], ["Ga", 0.6673, 0.1666, 0.5018], ["Ga", 0.8344, 0.4997, 0.5014], ["Ga", 0.0002, 0.8331, 0.501], ["Ga", 0.9997, 0.3333, 0.5016], ["N", 0.0, 0.5, 0.4887], ["N", 0.1667, 0.8333, 0.4887], ["N", 0.0, 0.0, 0.4887], ["N", 0.1667, 0.3333, 0.4887], ["N", 0.3333, 0.6667, 0.4887], ["N", 0.3333, 0.1667, 0.4887], ["N", 0.5, 0.5, 0.4887], ["N", 0.6667, 0.8333, 0.4887], ["N", 0.5, 0.0, 0.4887], ["N", 0.6667, 0.3333, 0.4887], ["N", 0.8333, 0.6667, 0.4887], ["N", 0.8333, 0.1667, 0.4887], ["Ga", 0.0, 0.5, 0.4502], ["Ga", 0.1667, 0.8333, 0.4502], ["Ga", 0.0, 0.0, 0.4502], ["Ga", 0.1667, 0.3333, 0.4502], ["Ga", 0.3333, 0.6667, 0.4502], ["Ga", 0.3333, 0.1667, 0.4502], ["Ga", 0.5, 0.5, 0.4502], ["Ga", 0.6667, 0.8333, 0.4502], ["Ga", 0.5, 0.0, 0.4502], ["Ga", 0.6667, 0.3333, 0.4502], ["Ga", 0.8333, 0.6667, 0.4502], ["Ga", 0.8333, 0.1667, 0.4502], ["N", 0.1667, 0.6667, 0.4376], ["N", 0.3333, 1.0, 0.4376], ["N", 0.1667, 0.1667, 0.4376], ["N", 0.3333, 0.5, 0.4376], ["N", 0.5, 0.8333, 0.4376], ["N", 0.5, 0.3333, 0.4376], ["N", 0.6667, 0.6667, 0.4376], ["N", 0.8333, 1.0, 0.4376], ["N", 0.6667, 0.1667, 0.4376], ["N", 0.8333, 0.5, 0.4376], ["N", 0.0, 0.8333, 0.4376], ["N", 1.0, 0.3333, 0.4376], ["Ga", 0.1667, 0.6667, 0.3991], ["Ga", 0.3333, 1.0, 0.3991], ["Ga", 0.1667, 0.1667, 0.3991], ["Ga", 0.3333, 0.5, 0.3991], ["Ga", 0.5, 0.8333, 0.3991], ["Ga", 0.5, 0.3333, 0.3991], ["Ga", 0.6667, 0.6667, 0.3991], ["Ga", 0.8333, 1.0, 0.3991], ["Ga", 0.6667, 0.1667, 0.3991], ["Ga", 0.8333, 0.5, 0.3991], ["Ga", 0.0, 0.8333, 0.3991], ["Ga", 1.0, 0.3333, 0.3991], ["N", 0.0, 0.5, 0.3865], ["N", 0.1667, 0.8333, 0.3865], ["N", 0.0, 0.0, 0.3865], ["N", 0.1667, 0.3333, 0.3865], ["N", 0.3333, 0.6667, 0.3865], ["N", 0.3333, 0.1667, 0.3865], ["N", 0.5, 0.5, 0.3865], ["N", 0.6667, 0.8333, 0.3865], ["N", 0.5, 0.0, 0.3865], ["N", 0.6667, 0.3333, 0.3865], ["N", 0.8333, 0.6667, 0.3865], ["N", 0.8333, 0.1667, 0.3865], ["Ga", 0.0, 0.5, 0.3479], ["Ga", 0.1667, 0.8333, 0.3479], ["Ga", 0.0, 0.0, 0.3479], ["Ga", 0.1667, 0.3333, 0.3479], ["Ga", 0.3333, 0.6667, 0.3479], ["Ga", 0.3333, 0.1667, 0.3479], ["Ga", 0.5, 0.5, 0.3479], ["Ga", 0.6667, 0.8333, 0.3479], ["Ga", 0.5, 0.0, 0.3479], ["Ga", 0.6667, 0.3333, 0.3479], ["Ga", 0.8333, 0.6667, 0.3479], ["Ga", 0.8333, 0.1667, 0.3479], ["N", 0.1667, 0.6667, 0.3353], ["N", 0.3333, 1.0, 0.3353], ["N", 0.1667, 0.1667, 0.3353], ["N", 0.3333, 0.5, 0.3353], ["N", 0.5, 0.8333, 0.3353], ["N", 0.5, 0.3333, 0.3353], ["N", 0.6667, 0.6667, 0.3353], ["N", 0.8333, 1.0, 0.3353], ["N", 0.6667, 0.1667, 0.3353], ["N", 0.8333, 0.5, 0.3353], ["N", 0.0, 0.8333, 0.3353], ["N", 1.0, 0.3333, 0.3353], ["H", 0.3333, 1.0, 0.3152], ["H", 0.1667, 0.1667, 0.3152], ["H", 0.3333, 0.5, 0.3152], ["H", 0.5, 0.8333, 0.3152], ["H", 0.6667, 0.6667, 0.3152], ["H", 0.6667, 0.1667, 0.3152], ["H", 0.8333, 0.5, 0.3152], ["H", 0.0, 0.8333, 0.3152], ["H", 1.0, 0.3333, 0.3152], ["Ga", 0.0026, 0.4988, 0.0029], ["Ga", 0.1677, 0.8321, 0.9997], ["Ga", 0.998, 0.9966, 0.0002], ["Ga", 0.1673, 0.3309, 0.9998], ["Ga", 0.3307, 0.6641, 0.9996], ["Ga", 0.3341, 0.1664, 0.9993], ["Ga", 0.5007, 0.5004, 0.9986], ["Ga", 0.6662, 0.8298, 0.9995], ["Ga", 0.4982, 0.0003, 0.9984], ["Ga", 0.6662, 0.3335, 0.0016], ["Ga", 0.837, 0.666, 0.0016], ["Ga", 0.8311, 0.1638, 0.0009], ["N", 0.1676, 0.6667, 0.0134], ["N", 0.3347, 0.0001, 0.0124], ["N", 0.1661, 0.1643, 0.0125], ["N", 0.3341, 0.4981, 0.0123], ["N", 0.4997, 0.8333, 0.0114], ["N", 0.5007, 0.3355, 0.0124], ["N", 0.6682, 0.665, 0.012], ["N", 0.83, 0.996, 0.0129], ["N", 0.6643, 0.1655, 0.0126], ["N", 0.834, 0.4988, 0.0136], ["N", 0.0006, 0.8318, 0.013], ["N", 0.0, 0.3297, 0.013], ["Ga", 0.1677, 0.6677, 0.0514], ["Ga", 0.334, 0.0003, 0.0507], ["Ga", 0.1669, 0.1664, 0.0508], ["Ga", 0.3335, 0.4997, 0.0507], ["Ga", 0.5, 0.8338, 0.0504], ["Ga", 0.4995, 0.3338, 0.0509], ["Ga", 0.6664, 0.6664, 0.0509], ["Ga", 0.8329, 0.9991, 0.0511], ["Ga", 0.6659, 0.1658, 0.0511], ["Ga", 0.8333, 0.4999, 0.0519], ["Ga", 0.0007, 0.8336, 0.0512], ["Ga", 0.0004, 0.3323, 0.0514], ["N", 0.0, 0.5, 0.0637], ["N", 0.1667, 0.8333, 0.0637], ["N", 0.0, 0.0, 0.0637], ["N", 0.1667, 0.3333, 0.0637], ["N", 0.3333, 0.6667, 0.0637], ["N", 0.3333, 0.1667, 0.0637], ["N", 0.5, 0.5, 0.0637], ["N", 0.6667, 0.8333, 0.0637], ["N", 0.5, 0.0, 0.0637], ["N", 0.6667, 0.3333, 0.0637], ["N", 0.8333, 0.6667, 0.0637], ["N", 0.8333, 0.1667, 0.0637], ["Ga", 0.0, 0.5, 0.1023], ["Ga", 0.1667, 0.8333, 0.1023], ["Ga", 0.0, 0.0, 0.1023], ["Ga", 0.1667, 0.3333, 0.1023], ["Ga", 0.3333, 0.6667, 0.1023], ["Ga", 0.3333, 0.1667, 0.1023], ["Ga", 0.5, 0.5, 0.1023], ["Ga", 0.6667, 0.8333, 0.1023], ["Ga", 0.5, 0.0, 0.1023], ["Ga", 0.6667, 0.3333, 0.1023], ["Ga", 0.8333, 0.6667, 0.1023], ["Ga", 0.8333, 0.1667, 0.1023], ["N", 0.1667, 0.6667, 0.1149], ["N", 0.3333, 1.0, 0.1149], ["N", 0.1667, 0.1667, 0.1149], ["N", 0.3333, 0.5, 0.1149], ["N", 0.5, 0.8333, 0.1149], ["N", 0.5, 0.3333, 0.1149], ["N", 0.6667, 0.6667, 0.1149], ["N", 0.8333, 1.0, 0.1149], ["N", 0.6667, 0.1667, 0.1149], ["N", 0.8333, 0.5, 0.1149], ["N", 0.0, 0.8333, 0.1149], ["N", 1.0, 0.3333, 0.1149], ["Ga", 0.1667, 0.6667, 0.1534], ["Ga", 0.3333, 1.0, 0.1534], ["Ga", 0.1667, 0.1667, 0.1534], ["Ga", 0.3333, 0.5, 0.1534], ["Ga", 0.5, 0.8333, 0.1534], ["Ga", 0.5, 0.3333, 0.1534], ["Ga", 0.6667, 0.6667, 0.1534], ["Ga", 0.8333, 1.0, 0.1534], ["Ga", 0.6667, 0.1667, 0.1534], ["Ga", 0.8333, 0.5, 0.1534], ["Ga", 0.0, 0.8333, 0.1534], ["Ga", 1.0, 0.3333, 0.1534], ["N", 0.0, 0.5, 0.166], ["N", 0.1667, 0.8333, 0.166], ["N", 0.0, 0.0, 0.166], ["N", 0.1667, 0.3333, 0.166], ["N", 0.3333, 0.6667, 0.166], ["N", 0.3333, 0.1667, 0.166], ["N", 0.5, 0.5, 0.166], ["N", 0.6667, 0.8333, 0.166], ["N", 0.5, 0.0, 0.166], ["N", 0.6667, 0.3333, 0.166], ["N", 0.8333, 0.6667, 0.166], ["N", 0.8333, 0.1667, 0.166], ["Ga", 0.0, 0.5, 0.2046], ["Ga", 0.1667, 0.8333, 0.2046], ["Ga", 0.0, 0.0, 0.2046], ["Ga", 0.1667, 0.3333, 0.2046], ["Ga", 0.3333, 0.6667, 0.2046], ["Ga", 0.3333, 0.1667, 0.2046], ["Ga", 0.5, 0.5, 0.2046], ["Ga", 0.6667, 0.8333, 0.2046], ["Ga", 0.5, 0.0, 0.2046], ["Ga", 0.6667, 0.3333, 0.2046], ["Ga", 0.8333, 0.6667, 0.2046], ["Ga", 0.8333, 0.1667, 0.2046], ["N", 0.1667, 0.6667, 0.2172], ["N", 0.3333, 1.0, 0.2172], ["N", 0.1667, 0.1667, 0.2172], ["N", 0.3333, 0.5, 0.2172], ["N", 0.5, 0.8333, 0.2172], ["N", 0.5, 0.3333, 0.2172], ["N", 0.6667, 0.6667, 0.2172], ["N", 0.8333, 1.0, 0.2172], ["N", 0.6667, 0.1667, 0.2172], ["N", 0.8333, 0.5, 0.2172], ["N", 0.0, 0.8333, 0.2172], ["N", 1.0, 0.3333, 0.2172], ["H", 0.3333, 1.0, 0.2372], ["H", 0.1667, 0.1667, 0.2372], ["H", 0.3333, 0.5, 0.2372], ["H", 0.5, 0.8333, 0.2372], ["H", 0.6667, 0.6667, 0.2372], ["H", 0.6667, 0.1667, 0.2372], ["H", 0.8333, 0.5, 0.2372], ["H", 0.0, 0.8333, 0.2372], ["H", 1.0, 0.3333, 0.2372], ["O", 0.7467, 0.9399, 0.8802], ["Zn", 0.3219, 0.0062, 0.9469], ["Zn", 0.3925, 0.1314, 0.6645], ["O", 0.656, 0.6125, 0.6376], ["O", 0.8288, 0.5706, 0.8097], ["O", 0.2147, 0.5203, 0.6299], ["Zn", 0.3025, 0.483, 0.8949], ["Zn", 0.9773, 0.081, 0.8148], ["O", 0.4147, 0.4791, 0.6756], ["O", 0.2895, 0.8465, 0.6328], ["Zn", 0.9934, 0.8232, 0.6032], ["O", 0.1805, 0.9813, 0.9188], ["O", 0.0011, 0.3988, 0.8239], ["Zn", 0.1424, 0.8535, 0.6539], ["Zn", 0.0249, 0.3472, 0.6158], ["Zn", 0.4873, 0.2732, 0.7477], ["Zn", 0.8516, 0.6129, 0.893], ["Zn", 0.8127, 0.2241, 0.8384], ["Zn", 0.5, 0.3294, 0.6046], ["O", 0.9643, 0.2735, 0.7399], ["Zn", 0.8709, 0.0188, 0.6078], ["O", 0.9735, 0.985, 0.9646], ["O", 0.0314, 0.1799, 0.6301], ["O", 0.4815, 0.6448, 0.9081], ["Zn", 0.3603, 0.5966, 0.6558], ["Zn", 0.042, 0.8843, 0.9455], ["O", 0.2003, 0.0463, 0.6446], ["Zn", 0.3025, 0.0373, 0.778], ["Zn", 0.1686, 0.395, 0.8337], ["O", 0.5662, 0.993, 0.7162], ["O", 0.7266, 0.0948, 0.7708], ["O", 0.3219, 0.0644, 0.6987], ["O", 0.5087, 0.3683, 0.714], ["O", 0.8278, 0.6537, 0.5878], ["Zn", 0.8544, 0.5036, 0.6061], ["O", 0.6702, 0.3427, 0.5887], ["Zn", 0.9028, 0.9771, 0.7028], ["Zn", 0.1133, 0.9145, 0.8175], ["O", 0.7772, 0.7034, 0.911], ["Zn", 0.8163, 0.5592, 0.7687], ["O", 0.3018, 0.048, 0.8163], ["Zn", 0.7994, 0.3783, 0.6642], ["Zn", 0.5545, 0.4448, 0.6585], ["O", 0.3463, 0.7148, 0.6832], ["Zn", 0.6773, 0.1941, 0.9465], ["Zn", 0.7061, 0.5261, 0.7095], ["O", 0.0117, 0.9933, 0.5875], ["O", 0.7796, 0.0271, 0.6799], ["Zn", 0.482, 0.5523, 0.8429], ["Zn", 0.7418, 0.9018, 0.843], ["O", 0.309, 0.6468, 0.964], ["Zn", 0.1905, 0.6724, 0.609], ["Zn", 0.1501, 0.4912, 0.9466], ["O", 0.2853, 0.1858, 0.7559], ["O", 0.3071, 0.4644, 0.7283], ["Zn", 0.1664, 0.135, 0.9089], ["Zn", 0.3506, 0.5891, 0.76], ["O", 0.8373, 0.1603, 0.5902], ["Zn", 0.6571, 0.9616, 0.9477], ["Zn", 0.5556, 0.9459, 0.7543], ["Zn", 0.2013, 0.1021, 0.7199], ["O", 0.7739, 0.2795, 0.6969], ["Zn", 0.9172, 0.512, 0.8339], ["O", 0.5077, 0.7609, 0.7626], ["O", 0.6934, 0.0845, 0.9179], ["Ge", 0.196, 0.6713, 0.701], ["Zn", 0.4285, 0.8763, 0.6591], ["O", 0.3525, 0.6844, 0.587], ["O", 0.689, 0.2645, 0.82], ["Zn", 0.0983, 0.1311, 0.6603], ["O", 0.6447, 0.3695, 0.7706], ["O", 0.494, 0.4965, 0.5896], ["O", 0.5085, 0.0173, 0.9611], ["O", 0.7975, 0.9568, 0.7354], ["O", 0.9379, 0.5562, 0.8693], ["O", 0.1607, 0.3259, 0.963], ["Zn", 0.3262, 0.5042, 0.6016], ["O", 0.03, 0.9263, 0.7272], ["Zn", 0.6401, 0.4033, 0.812], ["O", 0.3524, 0.1799, 0.9636], ["O", 0.5158, 0.0168, 0.5916], ["O", 0.0938, 0.1669, 0.697], ["O", 0.224, 0.4497, 0.7826], ["O", 0.3316, 0.1595, 0.5899], ["Zn", 0.706, 0.8855, 0.6537], ["O", 0.9764, 0.1225, 0.9127], ["O", 0.8439, 0.6483, 0.9636], ["O", 0.8172, 0.1472, 0.9647], ["Zn", 0.1661, 0.1629, 0.606], ["O", 0.4995, 0.2782, 0.6404], ["O", 0.1178, 0.8617, 0.7792], ["O", 0.9956, 0.0901, 0.7743], ["O", 0.1047, 0.7427, 0.6854], ["O", 0.9937, 0.4946, 0.9662], ["O", 0.6637, 0.7062, 0.8451], ["O", 0.5558, 0.0719, 0.6646], ["Zn", 0.1988, 0.2658, 0.7776], ["O", 0.5213, 0.7871, 0.6402], ["Zn", 0.9781, 0.4386, 0.8919], ["Zn", 0.3841, 0.9756, 0.7219], ["O", 0.6458, 0.8015, 0.9622], ["Zn", 0.6574, 0.2079, 0.7841], ["Zn", 0.9745, 0.756, 0.7088], ["Zn", 0.7911, 0.7216, 0.8141], ["Ge", 0.8238, 0.7063, 0.6531], ["Zn", 0.6545, 0.7455, 0.8905], ["O", 0.9452, 0.897, 0.8264], ["Zn", 0.3503, 0.3337, 0.946], ["Zn", 0.9706, 0.897, 0.7633], ["O", 0.1656, 0.2325, 0.8178], ["Zn", 0.117, 0.337, 0.7128], ["O", 0.4626, 0.067, 0.7584], ["O", 0.6112, 0.6404, 0.7178], ["O", 0.7929, 0.7323, 0.7734], ["Zn", 0.6859, 0.6551, 0.9445], ["O", 0.3095, 0.5048, 0.8567], ["Zn", 0.9898, 0.1573, 0.9504], ["O", 0.7571, 0.5261, 0.6723], ["O", 0.4821, 0.4051, 0.8238], ["O", 0.8481, 0.4707, 0.9188], ["Zn", 0.514, 0.8441, 0.6041], ["Ge", 0.8714, 0.1084, 0.7547], ["Zn", 0.9144, 0.4223, 0.7277], ["O", 0.8057, 0.0629, 0.8243], ["O", 0.9861, 0.5253, 0.7648], ["Zn", 0.6964, 0.196, 0.6063], ["O", 0.6785, 0.8428, 0.5883], ["Zn", 0.4526, 0.6573, 0.9438], ["O", 0.2505, 0.766, 0.7315], ["O", 0.1744, 0.3301, 0.5877], ["O", 0.9635, 0.7058, 0.6353], ["O", 0.8668, 0.8018, 0.6829], ["Ge", 0.4508, 0.4922, 0.7097], ["O", 0.8416, 0.3496, 0.6299], ["O", 0.87, 0.5793, 0.7285], ["Ge", 0.8526, 0.4998, 0.952], ["O", 0.169, 0.8414, 0.9642], ["Ge", 0.6735, 0.0966, 0.6907], ["O", 0.3064, 0.3211, 0.9097], ["Zn", 0.1135, 0.7175, 0.7588], ["Zn", 0.6698, 0.7582, 0.7494], ["Zn", 0.3271, 0.9904, 0.6059], ["O", 0.5055, 0.5113, 0.9616], ["Zn", 0.6705, 0.6759, 0.6023], ["O", 0.8716, 0.2464, 0.8756], ["Ge", 0.8273, 0.1021, 0.8961], ["Zn", 0.0493, 0.4397, 0.7876], ["O", 0.0826, 0.4914, 0.7042], ["O", 0.163, 0.8282, 0.5881], ["Zn", 0.3354, 0.225, 0.825], ["O", 0.6955, 0.3537, 0.9644], ["O", 0.8457, 0.8699, 0.6338], ["O", 0.1391, 0.4778, 0.9101], ["O", 0.0218, 0.511, 0.5901]]}, "structure_after_r2scan": {"lattice_angstrom": [[9.567, 5.524, 0.0], [-9.567, 5.524, 0.0], [0.0, 0.0, 50.785]], "sites_fractional": [["Ga", 0.0047, 0.5006, 0.5538], ["Ga", 0.165, 0.8306, 0.5515], ["Ga", 0.0011, 0.9993, 0.5518], ["Ga", 0.1666, 0.3312, 0.5523], ["Ga", 0.3362, 0.6717, 0.5511], ["Ga", 0.3309, 0.1643, 0.5527], ["Ga", 0.4966, 0.4991, 0.5522], ["Ga", 0.6696, 0.8371, 0.5519], ["Ga", 0.5037, 0.0045, 0.5537], ["Ga", 0.6671, 0.335, 0.552], ["Ga", 0.8322, 0.6635, 0.5514], ["Ga", 0.8347, 0.1668, 0.5536], ["N", 0.167, 0.6659, 0.5393], ["N", 0.335, 0.9996, 0.5404], ["N", 0.1674, 0.1653, 0.5394], ["N", 0.3328, 0.5016, 0.5396], ["N", 0.5038, 0.8394, 0.5398], ["N", 0.4981, 0.3327, 0.5402], ["N", 0.6651, 0.6661, 0.54], ["N", 0.836, 0.0023, 0.5397], ["N", 0.6684, 0.1685, 0.5403], ["N", 0.8365, 0.499, 0.5399], ["N", 0.9984, 0.8314, 0.5393], ["N", 0.0003, 0.3331, 0.5404], ["Ga", 0.1661, 0.666, 0.5012], ["Ga", 0.3341, 0.0002, 0.5017], ["Ga", 0.1669, 0.1667, 0.5013], ["Ga", 0.3331, 0.5, 0.5013], ["Ga", 0.5007, 0.8348, 0.5014], ["Ga", 0.4996, 0.3331, 0.5015], ["Ga", 0.6663, 0.6666, 0.5014], ["Ga", 0.8339, 0.0008, 0.5014], ["Ga", 0.667, 0.1665, 0.5017], ["Ga", 0.8343, 0.4997, 0.5015], ["Ga", 0.9998, 0.8333, 0.5011], ["Ga", 0.9998, 0.3334, 0.5019], ["N", 0.0, 0.5, 0.4887], ["N", 0.1667, 0.8333, 0.4887], ["N", 0.0, 0.0, 0.4887], ["N", 0.1667, 0.3333, 0.4887], ["N", 0.3333, 0.6667, 0.4887], ["N", 0.3333, 0.1667, 0.4887], ["N", 0.5, 0.5, 0.4887], ["N", 0.6667, 0.8333, 0.4887], ["N", 0.5, 0.0, 0.4887], ["N", 0.6667, 0.3333, 0.4887], ["N", 0.8333, 0.6667, 0.4887], ["N", 0.8333, 0.1667, 0.4887], ["Ga", 0.0, 0.5, 0.4502], ["Ga", 0.1667, 0.8333, 0.4502], ["Ga", 0.0, 0.0, 0.4502], ["Ga", 0.1667, 0.3333, 0.4502], ["Ga", 0.3333, 0.6667, 0.4502], ["Ga", 0.3333, 0.1667, 0.4502], ["Ga", 0.5, 0.5, 0.4502], ["Ga", 0.6667, 0.8333, 0.4502], ["Ga", 0.5, 0.0, 0.4502], ["Ga", 0.6667, 0.3333, 0.4502], ["Ga", 0.8333, 0.6667, 0.4502], ["Ga", 0.8333, 0.1667, 0.4502], ["N", 0.1667, 0.6667, 0.4376], ["N", 0.3333, 1.0, 0.4376], ["N", 0.1667, 0.1667, 0.4376], ["N", 0.3333, 0.5, 0.4376], ["N", 0.5, 0.8333, 0.4376], ["N", 0.5, 0.3333, 0.4376], ["N", 0.6667, 0.6667, 0.4376], ["N", 0.8333, 1.0, 0.4376], ["N", 0.6667, 0.1667, 0.4376], ["N", 0.8333, 0.5, 0.4376], ["N", 0.0, 0.8333, 0.4376], ["N", 1.0, 0.3333, 0.4376], ["Ga", 0.1667, 0.6667, 0.3991], ["Ga", 0.3333, 1.0, 0.3991], ["Ga", 0.1667, 0.1667, 0.3991], ["Ga", 0.3333, 0.5, 0.3991], ["Ga", 0.5, 0.8333, 0.3991], ["Ga", 0.5, 0.3333, 0.3991], ["Ga", 0.6667, 0.6667, 0.3991], ["Ga", 0.8333, 1.0, 0.3991], ["Ga", 0.6667, 0.1667, 0.3991], ["Ga", 0.8333, 0.5, 0.3991], ["Ga", 0.0, 0.8333, 0.3991], ["Ga", 1.0, 0.3333, 0.3991], ["N", 0.0, 0.5, 0.3865], ["N", 0.1667, 0.8333, 0.3865], ["N", 0.0, 0.0, 0.3865], ["N", 0.1667, 0.3333, 0.3865], ["N", 0.3333, 0.6667, 0.3865], ["N", 0.3333, 0.1667, 0.3865], ["N", 0.5, 0.5, 0.3865], ["N", 0.6667, 0.8333, 0.3865], ["N", 0.5, 0.0, 0.3865], ["N", 0.6667, 0.3333, 0.3865], ["N", 0.8333, 0.6667, 0.3865], ["N", 0.8333, 0.1667, 0.3865], ["Ga", 0.0, 0.5, 0.3479], ["Ga", 0.1667, 0.8333, 0.3479], ["Ga", 0.0, 0.0, 0.3479], ["Ga", 0.1667, 0.3333, 0.3479], ["Ga", 0.3333, 0.6667, 0.3479], ["Ga", 0.3333, 0.1667, 0.3479], ["Ga", 0.5, 0.5, 0.3479], ["Ga", 0.6667, 0.8333, 0.3479], ["Ga", 0.5, 0.0, 0.3479], ["Ga", 0.6667, 0.3333, 0.3479], ["Ga", 0.8333, 0.6667, 0.3479], ["Ga", 0.8333, 0.1667, 0.3479], ["N", 0.1667, 0.6667, 0.3353], ["N", 0.3333, 1.0, 0.3353], ["N", 0.1667, 0.1667, 0.3353], ["N", 0.3333, 0.5, 0.3353], ["N", 0.5, 0.8333, 0.3353], ["N", 0.5, 0.3333, 0.3353], ["N", 0.6667, 0.6667, 0.3353], ["N", 0.8333, 1.0, 0.3353], ["N", 0.6667, 0.1667, 0.3353], ["N", 0.8333, 0.5, 0.3353], ["N", 0.0, 0.8333, 0.3353], ["N", 1.0, 0.3333, 0.3353], ["H", 0.3333, 1.0, 0.3152], ["H", 0.1667, 0.1667, 0.3152], ["H", 0.3333, 0.5, 0.3152], ["H", 0.5, 0.8333, 0.3152], ["H", 0.6667, 0.6667, 0.3152], ["H", 0.6667, 0.1667, 0.3152], ["H", 0.8333, 0.5, 0.3152], ["H", 0.0, 0.8333, 0.3152], ["H", 1.0, 0.3333, 0.3152], ["Ga", 0.0017, 0.4995, 0.0029], ["Ga", 0.1671, 0.8327, 0.9996], ["Ga", 0.9974, 0.9973, 0.0003], ["Ga", 0.1669, 0.3319, 0.9997], ["Ga", 0.3302, 0.6647, 0.9996], ["Ga", 0.3334, 0.1669, 0.9992], ["Ga", 0.5, 0.5007, 0.9985], ["Ga", 0.6653, 0.8303, 0.9993], ["Ga", 0.4979, 0.0012, 0.9983], ["Ga", 0.6659, 0.3341, 0.0015], ["Ga", 0.8363, 0.6669, 0.0015], ["Ga", 0.8307, 0.1644, 0.001], ["N", 0.167, 0.6672, 0.0134], ["N", 0.3343, 0.0008, 0.0124], ["N", 0.1658, 0.1651, 0.0124], ["N", 0.3341, 0.499, 0.0123], ["N", 0.4993, 0.834, 0.0113], ["N", 0.5004, 0.3358, 0.0123], ["N", 0.6675, 0.6656, 0.012], ["N", 0.8294, 0.9965, 0.0129], ["N", 0.6641, 0.1663, 0.0126], ["N", 0.8335, 0.4997, 0.0136], ["N", 0.0002, 0.8325, 0.013], ["N", 0.9996, 0.3308, 0.013], ["Ga", 0.1676, 0.6677, 0.0513], ["Ga", 0.3339, 0.0004, 0.0506], ["Ga", 0.1668, 0.1666, 0.0507], ["Ga", 0.3335, 0.4998, 0.0507], ["Ga", 0.4999, 0.8339, 0.0503], ["Ga", 0.4994, 0.3338, 0.0508], ["Ga", 0.6663, 0.6664, 0.0508], ["Ga", 0.8327, 0.9991, 0.0511], ["Ga", 0.6657, 0.1659, 0.051], ["Ga", 0.8332, 0.5, 0.0518], ["Ga", 0.0006, 0.8337, 0.0512], ["Ga", 0.0004, 0.3325, 0.0513], ["N", 0.0, 0.5, 0.0637], ["N", 0.1667, 0.8333, 0.0637], ["N", 0.0, 0.0, 0.0637], ["N", 0.1667, 0.3333, 0.0637], ["N", 0.3333, 0.6667, 0.0637], ["N", 0.3333, 0.1667, 0.0637], ["N", 0.5, 0.5, 0.0637], ["N", 0.6667, 0.8333, 0.0637], ["N", 0.5, 0.0, 0.0637], ["N", 0.6667, 0.3333, 0.0637], ["N", 0.8333, 0.6667, 0.0637], ["N", 0.8333, 0.1667, 0.0637], ["Ga", 0.0, 0.5, 0.1023], ["Ga", 0.1667, 0.8333, 0.1023], ["Ga", 0.0, 0.0, 0.1023], ["Ga", 0.1667, 0.3333, 0.1023], ["Ga", 0.3333, 0.6667, 0.1023], ["Ga", 0.3333, 0.1667, 0.1023], ["Ga", 0.5, 0.5, 0.1023], ["Ga", 0.6667, 0.8333, 0.1023], ["Ga", 0.5, 0.0, 0.1023], ["Ga", 0.6667, 0.3333, 0.1023], ["Ga", 0.8333, 0.6667, 0.1023], ["Ga", 0.8333, 0.1667, 0.1023], ["N", 0.1667, 0.6667, 0.1149], ["N", 0.3333, 1.0, 0.1149], ["N", 0.1667, 0.1667, 0.1149], ["N", 0.3333, 0.5, 0.1149], ["N", 0.5, 0.8333, 0.1149], ["N", 0.5, 0.3333, 0.1149], ["N", 0.6667, 0.6667, 0.1149], ["N", 0.8333, 1.0, 0.1149], ["N", 0.6667, 0.1667, 0.1149], ["N", 0.8333, 0.5, 0.1149], ["N", 0.0, 0.8333, 0.1149], ["N", 1.0, 0.3333, 0.1149], ["Ga", 0.1667, 0.6667, 0.1534], ["Ga", 0.3333, 1.0, 0.1534], ["Ga", 0.1667, 0.1667, 0.1534], ["Ga", 0.3333, 0.5, 0.1534], ["Ga", 0.5, 0.8333, 0.1534], ["Ga", 0.5, 0.3333, 0.1534], ["Ga", 0.6667, 0.6667, 0.1534], ["Ga", 0.8333, 1.0, 0.1534], ["Ga", 0.6667, 0.1667, 0.1534], ["Ga", 0.8333, 0.5, 0.1534], ["Ga", 0.0, 0.8333, 0.1534], ["Ga", 1.0, 0.3333, 0.1534], ["N", 0.0, 0.5, 0.166], ["N", 0.1667, 0.8333, 0.166], ["N", 0.0, 0.0, 0.166], ["N", 0.1667, 0.3333, 0.166], ["N", 0.3333, 0.6667, 0.166], ["N", 0.3333, 0.1667, 0.166], ["N", 0.5, 0.5, 0.166], ["N", 0.6667, 0.8333, 0.166], ["N", 0.5, 0.0, 0.166], ["N", 0.6667, 0.3333, 0.166], ["N", 0.8333, 0.6667, 0.166], ["N", 0.8333, 0.1667, 0.166], ["Ga", 0.0, 0.5, 0.2046], ["Ga", 0.1667, 0.8333, 0.2046], ["Ga", 0.0, 0.0, 0.2046], ["Ga", 0.1667, 0.3333, 0.2046], ["Ga", 0.3333, 0.6667, 0.2046], ["Ga", 0.3333, 0.1667, 0.2046], ["Ga", 0.5, 0.5, 0.2046], ["Ga", 0.6667, 0.8333, 0.2046], ["Ga", 0.5, 0.0, 0.2046], ["Ga", 0.6667, 0.3333, 0.2046], ["Ga", 0.8333, 0.6667, 0.2046], ["Ga", 0.8333, 0.1667, 0.2046], ["N", 0.1667, 0.6667, 0.2172], ["N", 0.3333, 1.0, 0.2172], ["N", 0.1667, 0.1667, 0.2172], ["N", 0.3333, 0.5, 0.2172], ["N", 0.5, 0.8333, 0.2172], ["N", 0.5, 0.3333, 0.2172], ["N", 0.6667, 0.6667, 0.2172], ["N", 0.8333, 1.0, 0.2172], ["N", 0.6667, 0.1667, 0.2172], ["N", 0.8333, 0.5, 0.2172], ["N", 0.0, 0.8333, 0.2172], ["N", 1.0, 0.3333, 0.2172], ["H", 0.3333, 1.0, 0.2372], ["H", 0.1667, 0.1667, 0.2372], ["H", 0.3333, 0.5, 0.2372], ["H", 0.5, 0.8333, 0.2372], ["H", 0.6667, 0.6667, 0.2372], ["H", 0.6667, 0.1667, 0.2372], ["H", 0.8333, 0.5, 0.2372], ["H", 0.0, 0.8333, 0.2372], ["H", 1.0, 0.3333, 0.2372], ["O", 0.7435, 0.9419, 0.8801], ["Zn", 0.3223, 0.0068, 0.9466], ["Zn", 0.3786, 0.1459, 0.6641], ["O", 0.6452, 0.6346, 0.6382], ["O", 0.8134, 0.5772, 0.8089], ["O", 0.2078, 0.5269, 0.63], ["Zn", 0.2941, 0.4829, 0.8948], ["Zn", 0.9613, 0.0876, 0.8147], ["O", 0.3978, 0.4837, 0.6763], ["O", 0.2741, 0.854, 0.6335], ["Zn", 0.991, 0.8246, 0.603], ["O", 0.1816, 0.984, 0.9186], ["O", 0.9881, 0.3946, 0.8224], ["Zn", 0.1329, 0.8704, 0.655], ["Zn", 0.0178, 0.3561, 0.6177], ["Zn", 0.4721, 0.2671, 0.7481], ["Zn", 0.8398, 0.6082, 0.8919], ["Zn", 0.8078, 0.2253, 0.8398], ["Zn", 0.492, 0.328, 0.6043], ["O", 0.9459, 0.2792, 0.7408], ["Zn", 0.8662, 0.0246, 0.6087], ["O", 0.9733, 0.9864, 0.9646], ["O", 0.0204, 0.1903, 0.6301], ["O", 0.4749, 0.6465, 0.9075], ["Zn", 0.3491, 0.6062, 0.657], ["Zn", 0.0436, 0.8885, 0.9453], ["O", 0.1849, 0.0617, 0.6436], ["Zn", 0.2797, 0.0358, 0.7774], ["Zn", 0.1612, 0.4029, 0.8315], ["O", 0.5417, 0.9962, 0.7148], ["O", 0.705, 0.1038, 0.7703], ["O", 0.2908, 0.0594, 0.6961], ["O", 0.4898, 0.3682, 0.7147], ["O", 0.823, 0.6532, 0.5881], ["Zn", 0.8452, 0.5016, 0.6057], ["O", 0.6631, 0.3411, 0.5886], ["Zn", 0.8841, 0.9839, 0.7038], ["Zn", 0.097, 0.9188, 0.818], ["O", 0.769, 0.7007, 0.9103], ["Zn", 0.796, 0.5637, 0.7685], ["O", 0.2869, 0.048, 0.8159], ["Zn", 0.7829, 0.3889, 0.6645], ["Zn", 0.5432, 0.4632, 0.6581], ["O", 0.3264, 0.7218, 0.6834], ["Zn", 0.6766, 0.1961, 0.9462], ["Zn", 0.6865, 0.5317, 0.709], ["O", 0.0056, 0.9936, 0.5882], ["O", 0.7661, 0.0419, 0.6805], ["Zn", 0.4681, 0.558, 0.8441], ["Zn", 0.7312, 0.9051, 0.8428], ["O", 0.3072, 0.6468, 0.964], ["Zn", 0.1869, 0.6777, 0.6096], ["Zn", 0.1475, 0.4916, 0.9466], ["O", 0.2677, 0.1895, 0.7558], ["O", 0.2857, 0.4657, 0.7289], ["Zn", 0.1654, 0.137, 0.9089], ["Zn", 0.3325, 0.5958, 0.7602], ["O", 0.8274, 0.159, 0.59], ["Zn", 0.6556, 0.9625, 0.9476], ["Zn", 0.5313, 0.9552, 0.7536], ["Zn", 0.184, 0.1071, 0.7202], ["O", 0.7528, 0.2891, 0.6976], ["Zn", 0.8866, 0.4949, 0.8326], ["O", 0.4862, 0.7705, 0.7622], ["O", 0.6921, 0.086, 0.918], ["Ge", 0.1731, 0.6737, 0.7006], ["Zn", 0.4135, 0.8864, 0.6599], ["O", 0.348, 0.6858, 0.5873], ["O", 0.6983, 0.294, 0.8229], ["Zn", 0.0734, 0.1345, 0.661], ["O", 0.6271, 0.368, 0.772], ["O", 0.4889, 0.4969, 0.5895], ["O", 0.508, 0.0188, 0.9611], ["O", 0.7743, 0.9625, 0.7356], ["O", 0.923, 0.55, 0.8679], ["O", 0.1594, 0.327, 0.9631], ["Zn", 0.3185, 0.5046, 0.6021], ["O", 0.012, 0.9323, 0.728], ["Zn", 0.6232, 0.4151, 0.8123], ["O", 0.3496, 0.18, 0.9635], ["O", 0.5109, 0.0159, 0.5915], ["O", 0.0738, 0.1713, 0.6976], ["O", 0.2117, 0.4548, 0.7834], ["O", 0.3279, 0.1566, 0.5898], ["Zn", 0.6899, 0.8955, 0.6553], ["O", 0.9739, 0.121, 0.9129], ["O", 0.8418, 0.6498, 0.9636], ["O", 0.8157, 0.148, 0.9648], ["Zn", 0.1612, 0.1603, 0.6086], ["O", 0.4888, 0.2941, 0.6409], ["O", 0.0947, 0.8615, 0.7797], ["O", 0.9753, 0.0944, 0.7744], ["O", 0.0825, 0.7464, 0.6851], ["O", 0.9922, 0.4966, 0.9662], ["O", 0.6505, 0.7083, 0.8455], ["O", 0.5422, 0.0839, 0.6638], ["Zn", 0.1837, 0.2695, 0.7774], ["O", 0.5072, 0.7972, 0.6413], ["Zn", 0.9754, 0.445, 0.8911], ["Zn", 0.3556, 0.974, 0.7199], ["O", 0.6437, 0.8018, 0.962], ["Zn", 0.6764, 0.2356, 0.7873], ["Zn", 0.9566, 0.7624, 0.7096], ["Zn", 0.777, 0.7274, 0.8137], ["Ge", 0.8134, 0.7242, 0.6537], ["Zn", 0.6482, 0.7454, 0.8898], ["O", 0.929, 0.9031, 0.8268], ["Zn", 0.3483, 0.3349, 0.946], ["Zn", 0.9504, 0.9008, 0.764], ["O", 0.1519, 0.2327, 0.8173], ["Zn", 0.096, 0.3412, 0.7133], ["O", 0.4291, 0.0627, 0.7552], ["O", 0.5881, 0.6403, 0.7187], ["O", 0.7705, 0.7368, 0.7735], ["Zn", 0.684, 0.6555, 0.9442], ["O", 0.293, 0.5055, 0.8567], ["Zn", 0.9882, 0.1585, 0.9504], ["O", 0.7431, 0.5376, 0.6719], ["O", 0.4649, 0.4052, 0.826], ["O", 0.8461, 0.4743, 0.9187], ["Zn", 0.5121, 0.8446, 0.6045], ["Ge", 0.8511, 0.113, 0.7552], ["Zn", 0.8931, 0.4265, 0.7276], ["O", 0.7842, 0.0626, 0.8231], ["O", 0.9653, 0.5253, 0.7645], ["Zn", 0.6909, 0.1969, 0.6068], ["O", 0.6743, 0.8416, 0.5884], ["Zn", 0.4496, 0.6568, 0.9434], ["O", 0.2257, 0.7668, 0.7312], ["O", 0.178, 0.3273, 0.5881], ["O", 0.9532, 0.7231, 0.6363], ["O", 0.8434, 0.806, 0.6849], ["Ge", 0.4293, 0.4904, 0.7106], ["O", 0.8305, 0.3542, 0.6307], ["O", 0.8484, 0.5843, 0.7288], ["Ge", 0.8515, 0.5023, 0.9518], ["O", 0.168, 0.8428, 0.9642], ["Ge", 0.6555, 0.1068, 0.6908], ["O", 0.3032, 0.3238, 0.9097], ["Zn", 0.0907, 0.7185, 0.7589], ["Zn", 0.6475, 0.764, 0.7496], ["Zn", 0.3229, 0.9895, 0.6052], ["O", 0.5042, 0.5117, 0.9615], ["Zn", 0.662, 0.6713, 0.6016], ["O", 0.8716, 0.2477, 0.876], ["Ge", 0.826, 0.1029, 0.8963], ["Zn", 0.0314, 0.4371, 0.786], ["O", 0.0603, 0.4936, 0.7036], ["O", 0.1573, 0.8252, 0.5877], ["Zn", 0.3203, 0.2244, 0.825], ["O", 0.6956, 0.355, 0.9644], ["O", 0.8418, 0.8939, 0.6375], ["O", 0.1322, 0.4789, 0.9102], ["O", 0.0153, 0.5097, 0.5905]]}, "definitions": "The barrier for holes is the channel's valence edge less the insulator's, and that for electrons is the insulator's conduction edge less the channel's. By our own rule, the glass's valence edge passes over one filled level for every 20 anions, which in oxides usually puts it 0.2 to 0.7 eV under the highest, and with nitrogen can put it further. Its conduction edge passes over up to as many empty levels that are spread over fewer than ten atoms.", "run_times": ["r²SCAN and HSE06 on the channel's crystal (4 atoms): 11 s on 16 vCPUs (Intel Xeon).", "melt, quench and vibrations of the glass with PET-MAD, 6 runs (137 atoms): 3,555 to 3,923 s each on 4 vCPUs (AMD EPYC).", "r²SCAN relaxation of the glass in the DFT code, 6 runs (137 atoms): 162 to 1,329 s each on 16 vCPUs (AMD EPYC, Intel Xeon).", "levels of the glass in the DFT code, once with HSE06 and twice with dielectric-dependent PBE0, 6 runs (137 atoms): 705 to 1,399 s each on 16 vCPUs (AMD EPYC, Intel Xeon).", "melt and quench of the insulator on the channel with PET-MAD, 10 runs (322 atoms): 790 to 1,720 s each on 16 vCPUs (AMD EPYC, Intel Xeon).", "r²SCAN relaxation of the stack in the DFT code, 10 runs (412 atoms): 434 to 1,582 s each on 16 vCPUs (Intel Xeon)."]}